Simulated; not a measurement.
{"material": "amorphous SiO₂/largely crystalline HfO₂ with an oxide layer of 50% Ca and 50% Sm", "family": "dipole layers between amorphous silica and largely crystalline hafnia", "design": {"dopant": "Sm", "codopant": "Ca", "share": 50}, "added_cations_1e14_per_cm2": {"Ca": 3.63, "Sm": 3.63}, "method": "Learned potentials made this structure. NEP89 quenched the two films, and PET-MAD relaxed them, and then, with every mass set to 25 u, melted the middle of the stack at 5000 K, held it at 3200 K for 4.5 ps, cooled it to 1400 K in 9 ps and then to 100 K, and relaxed it. r²SCAN in our DFT code at 500 eV (PAW, Γ point, dipole correction) then relaxed it for up to 12 steps, towards 0.12 eV/Å. Atoms tagged 0 stayed where the potentials put them, and those tagged 2 moved as one body. The undoped stacks' and crystalline oxides' values were calculated beforehand in our DFT code, with the same PAW files. A threshold shift is the vacuum step of a blank, which is the same stack with a layer of HfO₂, less this stack's. The learned potential is poor for open 4f shells, so it melted Y in place of Sm, and only the DFT relaxation tells the two apart. There Sm is trivalent, with its 4f electrons held in the core, so their levels are left out of the gap.", "check_against_measurements": "This method missed its check: for six elements, differences between mean shifts were 0.32 V off, where 0.25 was allowed and predicting no change gives 0.44. That supports a large change's direction, and not its size. The other quantities are unchecked. No measured shift was compared for Ca. No measured shift was compared for Sm.", "limits": "There is no silicon channel, gate metal or fixed charge, and the layer was put at the interface by hand. The potentials have no explicit long-range electrostatics. PET-MAD's energies favour large dipoles more than r²SCAN's do, so it probably exaggerates differences between layers. The slab's free faces can set its gap. The melt's height is fixed by an assumed volume for each oxide, which the added thickness mostly repeats.", "note": "This is one small glass. Its step scatters from glass to glass by 0.6 to 1.2 V, depending on the layer, so only the mean of many is a prediction. A state's shares are as our DFT code divides it among the atoms, and another division would give other shares.", "caution": "Some of these results are doubtful; see the notes after them.", "zero_of_the_shifts": "The blank only adds HfO₂ to HfO₂, which should shift nothing, yet its vacuum step lies 0.26 ± 0.05 V from that of the stack with no layer, for an unknown cause. So the zero of these shifts is unsure by about that much, and those from the blank were mostly more negative than the measured ones.", "threshold_shift_of_all_cells_V": {"mean": -0.645, "standard_error": 0.078, "cells": 128, "mean_from_the_stack_with_no_layer": -0.38}, "r2SCAN": {"vacuum_step_hafnia_less_silica_eV": -2.415, "slab_gap_eV": 3.581, "highest_filled_state_shares": {"O": 0.94, "Si": 0.02, "Hf": 0.0, "Ca": 0.01, "Sm": 0.03}, "lowest_empty_state_shares": {"O": 0.41, "Si": 0.0, "Hf": 0.59, "Ca": 0.0, "Sm": 0.0}, "threshold_shift_V": 0.509, "largest_force_left_eV_per_angstrom": 0.111, "dopants": {"Ca": {"effective_coordination_number": 4.66, "oxygen_bond_angstrom": 2.342, "share_of_its_oxygens_on_Si": 0.4, "share_of_its_oxygens_on_Hf": 0.65}, "Sm": {"effective_coordination_number": 4.35, "oxygen_bond_angstrom": 2.263, "share_of_its_oxygens_on_Si": 0.43, "share_of_its_oxygens_on_Hf": 0.5}}, "Si_O_Si_bridges": 41, "oxygens_on_one_Si": 14, "O_O_bonds": 0}, "structure_from_the_learned_potentials": {"cell_angstrom": [10.5, 10.5, 29.0], "elements": "O O O O O Si O Si O O O O Si O Si O Si O Si O O O O Si O Si Si Si O Si O O O Si O Si Si O Si Si O O Si O O Si O Si O O O O O O O Si Si O O O O Si O O O O O O Si O O Si O Hf O O O O Hf Hf O O Hf O O Hf O O Hf O Hf O O O O O Hf O Hf O O O O O O O Hf O O O Hf Hf Hf O O Hf O Hf Hf O O O Hf Hf Hf O O O O O O Hf Hf Hf O O Hf O O O O O O Hf O Ca O O O Ca Sm O O O O Ca Sm Ca Sm O Sm O", "tags": "000101110101011001100000000101101110000000101101110011000101111110111101122221211211221121212222121122221221211221121212221111222112111211111212111111111111111111", "positions_angstrom": [[1.98, 3.914, 7.919], [7.871, 2.614, 8.037], [5.545, 5.747, 6.541], [3.061, 9.646, 10.376], [4.013, 0.08, 5.961], [2.765, 2.166, 11.373], [7.535, 6.086, 12.001], [0.96, 4.614, 11.596], [9.98, 6.447, 5.159], [8.39, 9.832, 12.93], [4.756, 4.007, 8.309], [5.769, 0.784, 13.748], [0.583, 4.335, 8.649], [6.9, 9.392, 10.145], [2.785, 9.048, 11.856], [0.914, 9.46, 8.899], [7.845, 2.907, 6.422], [2.123, 3.521, 11.915], [2.076, 0.012, 9.471], [8.814, 4.104, 5.901], [8.344, 1.584, 5.587], [6.611, 7.559, 8.218], [1.002, 4.284, 5.505], [5.262, 9.753, 6.577], [1.362, 9.98, 6.385], [8.335, 0.04, 6.109], [10.143, 5.045, 6.0], [9.311, 3.335, 13.094], [5.351, 8.254, 5.954], [2.531, 4.759, 16.145], [3.37, 7.593, 14.741], [2.798, 0.661, 8.213], [10.142, 3.711, 11.791], [4.43, 6.356, 14.388], [3.345, 1.364, 12.638], [9.176, 7.733, 5.798], [5.084, 4.227, 6.739], [10.095, 8.07, 7.094], [2.203, 3.553, 6.331], [0.196, 9.522, 7.45], [6.27, 3.27, 6.171], [4.989, 9.603, 8.164], [4.261, 0.357, 13.556], [9.394, 0.018, 7.364], [8.787, 1.476, 10.379], [4.601, 4.02, 9.916], [2.123, 1.965, 6.026], [4.13, 6.624, 11.247], [9.558, 1.76, 13.355], [7.729, 3.606, 12.717], [6.756, 10.362, 6.448], [8.835, 9.25, 5.18], [5.082, 7.628, 10.376], [4.73, 6.304, 12.763], [10.26, 2.956, 8.821], [2.582, 0.539, 6.613], [6.294, 7.138, 6.671], [1.339, 9.33, 12.536], [7.734, 7.048, 5.99], [3.733, 5.334, 10.376], [8.259, 4.144, 10.106], [7.372, 4.603, 11.397], [5.8, 6.556, 15.197], [0.976, 5.785, 12.654], [1.618, 1.195, 10.565], [10.331, 5.324, 7.602], [3.882, 2.609, 10.295], [0.923, 5.073, 10.04], [8.748, 2.738, 9.408], [5.888, 4.182, 10.87], [3.7, 4.014, 5.923], [5.883, 8.636, 9.221], [7.134, 10.434, 18.674], [1.765, 7.352, 22.313], [5.262, 0.669, 23.841], [0.014, 0.982, 22.014], [5.261, 3.476, 23.779], [1.805, 7.526, 20.131], [8.765, 2.102, 22.308], [5.298, 1.005, 18.669], [10.441, 7.498, 18.251], [1.762, 0.669, 23.836], [3.291, 3.455, 19.606], [8.781, 2.259, 20.118], [5.266, 8.729, 23.787], [5.265, 7.353, 22.317], [1.715, 2.322, 20.119], [0.025, 4.958, 18.135], [3.515, 10.017, 23.412], [8.588, 5.391, 16.625], [0.016, 10.019, 23.41], [3.606, 2.08, 18.221], [3.514, 0.983, 22.021], [8.765, 5.916, 23.838], [5.26, 5.915, 23.84], [7.018, 8.761, 21.836], [0.18, 8.91, 19.741], [0.014, 6.235, 22.019], [8.565, 1.192, 17.755], [5.253, 7.588, 20.046], [1.763, 5.915, 23.834], [3.514, 6.236, 22.018], [1.761, 3.476, 23.773], [7.014, 6.237, 22.025], [5.238, 2.612, 20.159], [3.508, 3.505, 21.823], [0.012, 4.765, 23.403], [8.647, 2.4, 16.06], [0.014, 8.756, 21.832], [7.357, 7.7, 17.988], [0.001, 3.598, 19.699], [3.51, 4.766, 23.405], [5.263, 2.101, 22.312], [8.847, 4.806, 20.014], [10.292, 2.437, 17.989], [7.016, 10.019, 23.417], [4.167, 9.973, 17.766], [1.763, 2.101, 22.305], [6.906, 8.752, 19.69], [1.767, 8.727, 23.782], [8.763, 3.477, 23.777], [0.009, 3.507, 21.82], [9.973, 3.872, 16.331], [3.192, 9.042, 16.212], [1.684, 6.273, 18.392], [8.735, 7.82, 20.192], [7.012, 3.51, 21.826], [7.014, 0.986, 22.027], [8.766, 8.728, 23.79], [9.659, 4.288, 14.349], [3.586, 0.046, 14.997], [7.012, 4.766, 23.409], [7.156, 3.548, 19.748], [3.57, 8.88, 19.62], [6.712, 5.181, 18.761], [8.769, 0.67, 23.838], [8.611, 6.135, 18.48], [1.812, 4.842, 19.849], [1.884, 9.996, 19.573], [3.282, 7.611, 17.915], [5.092, 10.187, 20.142], [3.523, 8.759, 21.831], [1.578, 6.103, 16.228], [8.765, 7.355, 22.318], [4.14, 9.434, 12.699], [1.601, 1.0, 17.921], [3.258, 4.816, 17.694], [6.84, 2.339, 18.136], [9.674, 7.573, 14.757], [6.861, 8.394, 12.037], [7.794, 0.859, 14.374], [8.325, 10.366, 16.226], [9.917, 10.225, 18.456], [1.32, 9.423, 16.333], [3.66, 5.007, 14.984], [8.03, 5.982, 14.417], [1.107, 7.377, 13.928], [5.391, 6.406, 17.522], [9.848, 0.27, 11.75], [1.537, 3.501, 16.031], [9.682, 8.752, 16.511], [2.786, 7.439, 11.644]]}, "structure_after_r2SCAN": {"cell_angstrom": [10.5, 10.5, 29.0], "elements": "O O O O O Si O Si O O O O Si O Si O Si O Si O O O O Si O Si Si Si O Si O O O Si O Si Si O Si Si O O Si O O Si O Si O O O O O O O Si Si O O O O Si O O O O O O Si O O Si O Hf O O O O Hf Hf O O Hf O O Hf O O Hf O Hf O O O O O Hf O Hf O O O O O O O Hf O O O Hf Hf Hf O O Hf O Hf Hf O O O Hf Hf Hf O O O O O O Hf Hf Hf O O Hf O O O O O O Hf O Ca O O O Ca Sm O O O O Ca Sm Ca Sm O Sm O", "tags": "000101110101011001100000000101101110000000101101110011000101111110111101122221211211221121212222121122221221211221121212221111222112111211111212111111111111111111", "positions_angstrom": [[1.98, 3.914, 7.919], [7.871, 2.614, 8.037], [5.545, 5.747, 6.541], [3.022, 9.718, 10.401], [4.013, 0.08, 5.961], [2.608, 2.12, 11.323], [7.314, 5.949, 11.948], [0.91, 4.592, 11.557], [9.98, 6.447, 5.159], [8.088, 9.766, 12.878], [4.756, 4.007, 8.309], [5.279, 0.697, 13.953], [0.583, 4.335, 8.649], [6.915, 9.303, 10.19], [2.568, 8.952, 11.757], [0.914, 9.46, 8.899], [7.845, 2.907, 6.422], [2.063, 3.507, 11.878], [2.04, 0.038, 9.457], [8.814, 4.104, 5.901], [8.344, 1.584, 5.587], [6.611, 7.559, 8.218], [1.002, 4.284, 5.505], [5.262, 9.753, 6.577], [1.362, 9.98, 6.385], [8.335, 0.04, 6.109], [10.143, 5.045, 6.0], [9.265, 3.196, 12.945], [5.351, 8.254, 5.954], [2.193, 4.501, 15.957], [3.058, 7.38, 14.648], [2.798, 0.661, 8.213], [10.079, 3.691, 11.681], [4.096, 6.153, 14.246], [3.046, 1.279, 12.611], [9.176, 7.733, 5.798], [5.084, 4.227, 6.739], [10.095, 8.07, 7.094], [2.203, 3.553, 6.331], [0.196, 9.522, 7.45], [6.27, 3.27, 6.171], [4.989, 9.603, 8.164], [3.805, 0.251, 13.618], [9.394, 0.018, 7.364], [8.637, 1.539, 10.357], [4.516, 3.911, 9.886], [2.123, 1.965, 6.026], [3.993, 6.593, 11.107], [9.492, 1.633, 13.201], [7.654, 3.465, 12.617], [6.756, 10.362, 6.448], [8.835, 9.25, 5.18], [5.02, 7.605, 10.329], [4.482, 6.228, 12.652], [10.26, 2.956, 8.821], [2.582, 0.539, 6.613], [6.294, 7.138, 6.671], [1.07, 9.195, 12.328], [7.734, 7.048, 5.99], [3.692, 5.259, 10.284], [8.202, 4.19, 10.038], [7.252, 4.483, 11.31], [5.457, 6.282, 15.087], [0.956, 5.726, 12.635], [1.472, 1.208, 10.482], [10.331, 5.324, 7.602], [3.759, 2.521, 10.261], [0.897, 5.101, 10.021], [8.732, 2.778, 9.382], [5.8, 3.957, 10.848], [3.7, 4.014, 5.923], [5.875, 8.624, 9.218], [6.732, 10.246, 18.475], [1.332, 7.14, 22.059], [4.829, 0.457, 23.586], [-0.419, 0.771, 21.76], [4.828, 3.264, 23.524], [1.388, 7.341, 19.904], [8.332, 1.89, 22.054], [4.882, 0.779, 18.409], [10.03, 7.28, 18.045], [1.329, 0.458, 23.581], [2.888, 3.233, 19.358], [8.346, 2.031, 19.857], [4.833, 8.517, 23.532], [4.832, 7.141, 22.063], [1.308, 2.106, 19.885], [-0.388, 4.761, 17.995], [3.082, 9.806, 23.158], [8.276, 5.276, 16.439], [-0.417, 9.808, 23.156], [3.198, 1.866, 17.975], [3.081, 0.772, 21.766], [8.332, 5.705, 23.584], [4.827, 5.704, 23.586], [6.585, 8.549, 21.581], [-0.236, 8.725, 19.458], [-0.419, 6.024, 21.764], [8.161, 1.044, 17.546], [4.831, 7.374, 19.774], [1.33, 5.704, 23.579], [3.081, 6.024, 21.764], [1.328, 3.264, 23.519], [6.581, 6.025, 21.771], [4.818, 2.384, 19.916], [3.075, 3.294, 21.569], [-0.421, 4.553, 23.148], [8.295, 2.36, 15.902], [-0.419, 8.544, 21.578], [6.981, 7.533, 17.73], [-0.398, 3.356, 19.479], [3.077, 4.554, 23.15], [4.83, 1.89, 22.057], [8.421, 4.556, 19.808], [9.939, 2.225, 17.776], [6.582, 9.807, 23.162], [3.775, 9.726, 17.547], [1.33, 1.889, 22.05], [6.474, 8.558, 19.449], [1.334, 8.515, 23.528], [8.33, 3.266, 23.522], [-0.424, 3.295, 21.565], [9.696, 3.742, 16.165], [2.706, 8.788, 16.032], [1.27, 6.058, 18.189], [8.293, 7.586, 19.949], [6.579, 3.298, 21.571], [6.581, 0.775, 21.772], [8.333, 8.516, 23.536], [9.535, 4.17, 14.21], [2.95, -0.054, 14.968], [6.579, 4.555, 23.155], [6.721, 3.336, 19.497], [3.141, 8.69, 19.374], [6.307, 4.996, 18.551], [8.336, 0.458, 23.583], [8.212, 5.922, 18.32], [1.423, 4.63, 19.638], [1.458, 9.786, 19.172], [2.841, 7.392, 17.701], [4.67, 9.989, 19.911], [3.09, 8.548, 21.576], [1.137, 5.769, 16.05], [8.332, 7.144, 22.064], [3.794, 9.312, 12.784], [1.235, 0.864, 17.491], [2.912, 4.616, 17.506], [6.404, 2.145, 17.882], [8.997, 7.363, 14.411], [6.721, 8.201, 12.059], [7.428, 0.962, 14.13], [7.828, 10.32, 16.004], [9.45, 10.014, 18.202], [0.784, 8.888, 15.941], [3.305, 4.792, 14.793], [7.593, 5.601, 14.257], [0.601, 7.384, 13.879], [4.962, 6.217, 17.347], [9.588, 0.029, 11.54], [1.254, 3.19, 15.925], [8.879, 8.432, 16.293], [2.623, 7.392, 11.358]]}, "notes_on_the_results": {"known_limit": "Where our DFT code holds a lanthanide's 4f shell in the core, it uses pslibrary's PAW files with an added f projector. That projector was set by agreement with VASP, so a repeat in VASP isn't wholly independent. "}, "run_times": ["melt and quench of 2 cells with the learned potential PET-MAD, 64 runs (162 atoms): 2,143 to 5,808 s each on 4 vCPUs (AMD EPYC, Intel Xeon).", "r²SCAN relaxation in our DFT code, 128 runs (162 atoms): 126 to 911 s each on 16 vCPUs (AMD EPYC, Intel Xeon).", "HSE06 single point in our DFT code, 4 runs (162 atoms): 661 to 1,191 s each on 16 vCPUs (AMD EPYC, Intel Xeon)."]}